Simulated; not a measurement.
{"formula": "BaV6O11", "space_group": "P6_3mc", "property": "the elastic constants, and the bulk, shear and Young's moduli", "method": {"name": "small strains, starting from the crystal as relaxed in vdW-DF3-opt2", "program": "VASP 6.6.1", "run_in": "vdW-DF3-opt2", "as_run": ["VASP strained the relaxed crystal, in vdW-DF3-opt2."], "in_general": "The cell is strained slightly along each independent direction, its atoms are relaxed, and the elastic constants are read from the stresses, in the ground state's own method and magnetic order. The moduli are Hill's means for a dense polycrystal at 0 K. They say how a perfect crystal gives at first, and nothing of when it yields or breaks. Our DFT code, VASP or ABINIT gives the forces and stresses, and our own scripts fit the constants to them. Outside our DFT code they also relax the atoms, and they correct VASP's stress for its cutoff.", "caveats": ["The ground state's runs didn't search the filling of the open d or f shell, so a state of lower energy, perhaps with a gap, may have been missed."]}, "notes": ["VASP strained the relaxed crystal, in vdW-DF3-opt2."], "structure": {"cell": {"a": 5.709, "c": 13.275}, "sites": [["Ba", "2b", "1/3", "2/3", 0], ["V", "2a", 0, 0, 0.0969], ["V", "2a", 0, 0, 0.3929], ["V", "2b", "1/3", "2/3", 0.4674], ["V", "6c", 0.4806, 0.5194, 0.7389], ["O", "2b", "1/3", "2/3", 0.326], ["O", "2b", "1/3", "2/3", 0.6389], ["O", "6c", 0.1536, 0.8464, 0.4922], ["O", "6c", 0.1693, 0.8307, 0.1638], ["O", "6c", 0.17, 0.83, 0.8242]], "relaxed_in": "vdW-DF3-opt2", "starting_structure": "a calculated one from the Materials Project"}, "values": {"bulk_modulus_in_GPa": null, "shear_modulus_in_GPa": null, "Young's_modulus_in_GPa": null}, "notes_on_the_results": {"notes": ["Stiffness: no result. A strained cell's calculation didn't finish."]}, "run_times": {"this_calculation": ["The learned potential PET-OMat, finite-difference Hessian to precondition DFT's relaxation (36 atoms): 24 s on 4 vCPUs (AMD EPYC).", "VASP, vdW-DF3-opt2 relaxation in a fixed cell for the elastic constants, unfinished (36 atoms, 400 k-points, spin-polarised): 10 h on 32 vCPUs (AMD EPYC).", "Together these used 320 vCPU-hours."]}}